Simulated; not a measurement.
{"formula": "SrYAuTe3", "space_group": "Pnma", "property": "effective masses", "method": {"name": "r²SCAN+rVV10 without spin–orbit coupling or phonons, as the bare bands' conductivity masses, averaged over each edge's carriers at 300 K", "program": "The DFT code and BoltzTraP2 26.3.1", "known_error": "In our tests against HSE06 with spin–orbit coupling, r²SCAN's mean masses were 8% off for the electrons of 12 semiconductors and 13% off for the holes of nine, which were mostly too light."}, "notes": ["A carrier's mass is the harmonic mean over directions.", "The distance to the next band is the least at one k-point, among the states within 0.1 eV of the edge.", "Spin–orbit coupling on its heavy atoms can change the masses markedly.", "Coordinates of k are in the reciprocal axes of the conventional cell.", "The remaining notes are on the crystal's structure and ground state.", "Without spin–orbit coupling, a narrow gap in r²SCAN+rVV10 of a compound of Sb, Te, Hg or Tl can be too wide as well as too narrow.", "With spin–orbit coupling a gap in r²SCAN+rVV10 is usually too narrow, so it needn't be nearer the real one than the gap without."], "caution": "Some of these results are doubtful; see the notes after them.", "structure": {"cell": {"a": 14.48, "b": 4.353, "c": 11.658}, "sites": [["Sr", "4c", 0.2164, 0.25, 0.0524], ["Y", "4c", 0.0106, 0.25, 0.3274], ["Au", "4c", 0.4939, 0.25, 0.5885], ["Te", "4c", 0.1107, 0.25, 0.5621], ["Te", "4c", 0.3526, 0.25, 0.7525], ["Te", "4c", 0.381, 0.25, 0.375]], "relaxed_in": "r²SCAN+rVV10", "starting_structure": "a calculated one from the Open Quantum Materials Database"}, "values": {"electron_mass_mₑ": 0.62, "electron_masses_by_direction_mₑ": {"along b": 0.3, "along a": 0.95, "along c": 2.4}, "electron_density_of_states_mass_mₑ": 1.2, "effective_density_of_conduction_states_at_300_K_per_cm3": 3.4e+19, "conduction_bottom_at": "zone-boundary point k = (0, 0, 0.5)", "distance_to_the_next_conduction_band_eV": 0.0, "hole_mass_mₑ": 0.47, "hole_masses_by_direction_mₑ": {"along b": 0.2, "along c": 1.1, "along a": 1.6}, "hole_density_of_states_mass_mₑ": 0.65, "effective_density_of_valence_states_at_300_K_per_cm3": 1.3e+19, "valence_top_at": "Γ", "distance_to_the_next_valence_band_eV": 0.04}, "ground_state": {"method": "r²SCAN+rVV10", "program": "dft", "energy_above_hull_meV_per_atom": 8, "magnetic_order": "none"}, "notes_on_the_results": {"notes": ["Two bands meet at the conduction bottom, to within 5 meV.", "HSE06 puts the conduction bottom at Γ, so the electrons' masses may differ from these.", "The remaining notes are on the crystal's structure and ground state.", "The ground state's band edges weren't searched for again with spin–orbit coupling, so its gap with that may be too wide."]}, "run_times": {"this_property": ["r²SCAN+rVV10 single point with band energies, 7 runs (24 atoms, 40 k-points): from 28 s (bands at 1 k-point) to 2.6 min (bands at 320 k-points) on 16 vCPUs (Intel Xeon), summing to 11 min.", "BoltzTraP2, band interpolation and Boltzmann transport (24 atoms, 8 bands, 491 irreducible k-points): 6 s on 4 vCPUs (AMD EPYC).", "Together these used 2.8 vCPU-hours."]}}